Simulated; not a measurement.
{"formula": "CsH2PO4", "space_group": "P2_1/m", "property": "relaxed structure and ground state", "method": {"name": "vdW-DF2", "program": "VASP 6.6.1", "in_general": "The crystal is relaxed with density functional theory in VASP, a plane-wave PAW code, using vdW-DF2, a nonlocal van der Waals functional, with spin. DFT starts from a learned potential's guess (PET-MAD or PET-OMat) where that lies near the starting structure, and from the starting structure too where the guess goes far. A few collinear magnetic orders are tried wherever a moment survives, and the relaxation keeps the starting symmetry unless such an order lowers it. All this is at 0 K, for perfectly ordered crystals, without zero-point energy, spin–orbit coupling or a Hubbard U. VASP gives the energies, forces and stresses, and our own optimiser moves the atoms and the cell, with the stress corrected for the finite cutoff.", "caveats": ["In the real crystal, the H of each of the shortest hydrogen bonds lies in one of two places at random. Here it lies midway between them."]}, "structure": {"cell": {"a": 5.04, "b": 6.395, "c": 7.91, "beta": 107.36}, "sites": [["Cs", "2e", 0.4723, 0.25, 0.7375], ["H", "2a", 0, 0, 0], ["H", "2e", 0.6877, 0.25, 0.3582], ["P", "2e", 0.0304, 0.25, 0.2353], ["O", "2e", 0.3437, 0.25, 0.3187], ["O", "2e", 0.8949, 0.25, 0.397], ["O", "4f", 0.0843, 0.5485, 0.8762]], "relaxed_in": "vdW-DF2", "starting_structure": "a calculated one from the Materials Project", "before_relaxation": {"space_group": "P2_1/m", "cell": {"a": 4.949, "b": 6.589, "c": 8.039, "beta": 107.82}, "sites": [["Cs", "2e", 0.4494, 0.25, 0.7318], ["H", "2a", 0, 0, 0], ["H", "2e", 0.6723, 0.25, 0.345], ["P", "2e", 0.0316, 0.25, 0.2298], ["O", "2e", 0.3501, 0.25, 0.318], ["O", "2e", 0.8885, 0.25, 0.3828], ["O", "4f", 0.0796, 0.5555, 0.8802]]}}, "values": {"volume_Å3_per_atom": 15.21, "density_g_per_cm3": 3.14, "formation_energy_eV_per_atom": -1.837, "band_gap_eV": 4.8, "least_direct_gap_eV": 4.9, "magnetic_order": "none"}, "measured": ["Measured at an unlisted temperature, in space group P2_1: a = 4.883 Å, b = 6.372 Å, c = 7.906 Å and β = 107.73° (Itoh et al., Journal of the Physical Society of Japan 52, 2626, 1983; COD 1535907). That crystal had deuterium in place of hydrogen. The relaxed volume is 3.9% larger. The relaxed crystal is more symmetric than the measured one: its cell's shape differs by strains of up to 2.1%, and its atoms are displaced by up to 0.15 Å."], "notes_on_the_results": {"notes": ["Relaxed CsH₂PO₄: space group P2_1/m, 16 atoms in the primitive cell, 15.21 Å³ per atom, 3.14 g/cm³", "Neighbours: Cs has 13 O at 3.15 to 3.90 Å. H1 has 2 O at 1.22 Å (180° apart). H2 has 1 O at 1.00 Å, and faces 1 O at 1.67 Å (O–H···O 173°). P has 4 O (1 at 1.52, 2 at 1.57 and 1 at 1.62 Å). O1 has 1 P at 1.52 Å and 3 Cs (1 at 3.18 and 2 at 3.40 Å). O2 has 1 H at 1.00 Å, 1 P at 1.62 Å and 4 Cs (1 at 3.32, 2 at 3.69 and 1 at 3.90 Å). O3 has 1 H at 1.22 Å, 1 P at 1.57 Å and 3 Cs (1 at 3.15, 1 at 3.45 and 1 at 3.51 Å). The shortest Cs–P distance is 3.93 Å.", "Formation energy: −1.837 eV per atom, from bcc Cs (space group Im-3m), H₂ molecules, black P (space group Cmce; measured enthalpies start from red P or else from white P, which lies higher) and O₂ molecules.", "Magnetism: no moments survive from a start with parallel spins.", "Band gap (vdW-DF2): 4.80 eV, indirect, from the zone-boundary point k = (0.5, 0, 0) to Γ. The least direct gap is 4.90 eV, at Γ. Here k is in the reciprocal axes of the conventional cell."]}, "run_times": {"this_calculation": ["The learned potential PET-MAD, first guess at the structure, which DFT may not use (16 atoms): 13 s on 4 vCPUs (Intel Xeon).", "VASP, vdW-DF2 single point, 2 runs (16 atoms): 43 s (24 k-points, spin-polarised, light settings) and 58 s (90 k-points) on 32 vCPUs (Intel Xeon).", "The learned potential PET-OMat, finite-difference Hessian to precondition DFT's relaxation (16 atoms): 11 s on 4 vCPUs (Intel Xeon).", "VASP, vdW-DF2 relaxation (16 atoms, 24 k-points, 5 steps): 2.1 min on 32 vCPUs (Intel Xeon).", "VASP, vdW-DF2 single point with band energies (16 atoms, 40 k-points, bands at 130 k-points): 2.3 min on 32 vCPUs (Intel Xeon).", "Together these used 3.3 vCPU-hours."]}}